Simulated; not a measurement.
{"formula": "TlPuWO6", "space_group": "Imma", "property": "magnetic ground state among collinear orders", "method": {"name": "r²SCAN+U (U = 1 eV on Pu and 3 eV on W)", "program": "dft", "known_error": "Our tests don't give its error for the magnetic order of a compound of Np or Pu, and it can choose the wrong order, or give one to a crystal that really has none."}, "notes": ["The moments are spins alone, and a site's is that within a sphere whose radius is about 0.4 of its atom's shortest bond.", "A label such as O2 counts that element's sites, in the structure's order.", "The values with spin–orbit coupling rest on a further run, with no atom moved and the spins started along c. All the others leave it out. A small change in an actinide's spin doesn't show that the coupling matters little.", "The moments on plutonium are the spins alone, without the orbital moment, which opposes the spin and is usually as large or larger. The real moments on plutonium, and their order, may be quite different, or they may vanish.", "With spin–orbit coupling a gap in r²SCAN+U is usually too narrow, so it needn't be nearer the real one than the gap without."], "caution": "Some of these results are doubtful; see the notes after them.", "structure": {"cell": {"a": 7.376, "b": 7.654, "c": 10.831}, "sites": [["Tl", "4e", 0, 0.25, 0.6659], ["Pu", "4a", 0, 0, 0], ["W", "4c", 0.25, 0.25, 0.25], ["O", "4e", 0, 0.25, 0.2969], ["O", "4e", 0, 0.25, 0.9166], ["O", "16j", 0.2016, 0.0714, 0.1318]], "relaxed_in": "r²SCAN+U (U = 1 eV on Pu and 3 eV on W)", "starting_structure": "a calculated one from the Alexandria database"}, "values": {"magnetic_order": "ferromagnetic", "kind_of_order_is_decided_in_this_method": true, "net_moment_μB_per_formula_unit": 3.0, "magnetisation_T": 0.23, "site_moments_μB": {"Pu": 2.75, "O2": -0.08, "O3": -0.03}, "with_spin_orbit": {"sizes_of_spin_moments_μB": {"Pu": 2.57}, "net_spin_moment_μB_per_formula_unit": 2.84}, "without_it_on_the_same_k_points": {"sizes_of_spin_moments_μB": {"Pu": 2.75}, "net_spin_moment_μB_per_formula_unit": 3.0}, "list_of_orders": [{"order": "parallel spins", "energy_meV_per_magnetic_atom": 0}, {"order": "spins opposed in none of the Pu–Pu pairs at 3.83 Å, half at 6.55 Å and none at 7.38 Å", "energy_meV_per_magnetic_atom": 0.6}, {"order": "spins opposed in none of the Pu–Pu pairs at 3.83 Å, half at 6.55 Å and all at 7.38 Å", "energy_meV_per_magnetic_atom": 1.2}, {"order": "spins opposed in none of the Pu–Pu pairs at 3.83 Å, all at 6.55 Å and none at 7.38 Å", "energy_meV_per_magnetic_atom": 1.9}, {"order": "spins opposed in all of the Pu–Pu pairs at 3.83 Å, none at 6.55 Å and none at 7.38 Å", "energy_meV_per_magnetic_atom": 11.0}]}, "ground_state": {"method": "r²SCAN+U", "program": "dft", "energy_above_hull_meV_per_atom": 144}, "notes_on_the_results": {"notes": ["By their coarse meshes of k-points, the list's energies can be several meV off.", "This is the lowest state found from ten collinear starts. The list's distances and energies, per Pu, are from rougher runs with fewer k-points, on the structure relaxed from parallel spins. With the full k-points, and relaxed only where that promised a gain, the best other state of short period (spins opposed in none of the pairs at 3.83 Å, half at 6.55 Å and all at 7.38 Å) lies 1.2 meV per Pu higher. An order that turns over less often, as with two layers up and two down, or unevenly, as with one spin in four, lies closer to parallel spins, at +1.0 meV per Pu with the full k-points, but isn't counted as the best other state. The list leaves out further states, from +7.0 up.", "The electrons with a U may settle in several states, and this is the lowest that a search found in this cell. A run that starts from free atoms' orbitals, with high parallel spins, ends instead in another insulating state. That lies 16 meV per atom above the lowest state that a search of the orbitals finds, with both on a starting guess that a learned potential had relaxed and DFT hadn't."]}}